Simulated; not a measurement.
{"formula": "AuAlTe2", "space_group": "Ibam", "property": "effective masses", "method": {"name": "r²SCAN+rVV10 without spin–orbit coupling or phonons, as the bare bands' conductivity masses, averaged over each edge's carriers at 300 K", "program": "The DFT code and BoltzTraP2 26.3.1", "known_error": "In our tests against HSE06 with spin–orbit coupling, r²SCAN's mean masses were 8% off for the electrons of 12 semiconductors and 13% off for the holes of nine, which were mostly too light."}, "notes": ["The layers lie in the ac plane.", "A carrier's mass is the harmonic mean over directions.", "The distance to the next band is the least at one k-point, among the states within 0.1 eV of the edge.", "Spin–orbit coupling on its heavy atoms can change the masses markedly.", "Coordinates of k are in the reciprocal axes of the conventional cell.", "The remaining notes are on the crystal's structure and ground state.", "Without spin–orbit coupling, a narrow gap in r²SCAN+rVV10 of a compound of Sb, Te, Hg or Tl can be too wide as well as too narrow."], "caution": "The crystal's structure or ground state is in some doubt; see the notes after the results.", "structure": {"cell": {"a": 7.119, "b": 9.928, "c": 6.623}, "sites": [["Au", "4c", 0, 0, 0], ["Al", "4b", 0.5, 0, 0.25], ["Te", "8j", 0.2004, 0.3496, 0]], "relaxed_in": "r²SCAN+rVV10", "starting_structure": "a calculated one from the Open Quantum Materials Database"}, "values": {"electron_mass_mₑ": 0.25, "electron_masses_by_direction_mₑ": {"along c": 0.2, "along a": 0.24, "along b": 0.36}, "electron_mass_within_layers_mₑ": 0.22, "electron_density_of_states_mass_mₑ": 0.25, "effective_density_of_conduction_states_at_300_K_per_cm3": 3.1e+18, "conduction_bottom_at": "zone-boundary point k = (0, 1, 0)", "distance_to_the_next_conduction_band_eV": 1.11, "hole_mass_mₑ": 0.38, "hole_masses_by_direction_mₑ": {"along c": 0.2, "along b": 0.44, "along a": 1.7}, "hole_mass_within_layers_mₑ": 0.35, "hole_density_of_states_mass_mₑ": 0.53, "effective_density_of_valence_states_at_300_K_per_cm3": 9.6e+18, "valence_top_at": "zone-boundary point k = (0, 1, 0)", "distance_to_the_next_valence_band_eV": 1.11}, "ground_state": {"method": "r²SCAN+rVV10", "program": "dft", "energy_above_hull_meV_per_atom": 7, "magnetic_order": "none"}, "notes_on_the_results": {"notes": ["The remaining notes are on the crystal's structure and ground state.", "Learned potentials relaxed some other structures of this formula and put them higher, and DFT didn't calculate them, so one may still be lower."]}, "run_times": {"this_property": ["r²SCAN+rVV10 single point with band energies (8 atoms, 48 k-points, bands at 54 k-points): 15 s on 4 vCPUs (AMD EPYC).", "r²SCAN+rVV10 single point with band energies, 5 runs (8 atoms, 48 k-points): from 8 s (bands at 158 k-points) to 13 s (bands at 320 k-points) on 16 vCPUs (AMD EPYC), summing to 51 s.", "BoltzTraP2, band interpolation and Boltzmann transport (8 atoms, 2 bands, 426 irreducible k-points): 24 s on 4 vCPUs (AMD EPYC).", "Together these used 16 vCPU-minutes."]}}